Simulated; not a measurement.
{"material": "amorphous Al₅₅Si₄₅ oxynitride with 42% N", "nominal_atomic_percent": {"Al": 22.67, "N": 24.68, "O": 34.09, "Si": 18.55}, "how_its_cells_were_made": "The learned potential PET-MAD-S 1.6 cooled 6 melts of about 99 atoms (starting temperature 3600 to 4300 K) at 78 to 94 K/ps, with its pressure corrected to DFT's, to 45% of their starting temperature, and then to 300 K in a few ps. VASP, in r²SCAN+rVV10 without spin, then relaxed each glass's atoms and volume at 0 K. Springs kept the hot anions from pairing. So fast a quench leaves more disorder than a real glass has, and the composition may really crystallise or unmix.", "cell": "Number 2 of 6. One cell's values scatter about the glass's.", "atoms_in_the_cell": {"Al": 22, "N": 24, "O": 33, "Si": 18}, "structure": {"method": "A learned potential's quench, last relaxed in r²SCAN+rVV10 by our DFT code.", "cubic_cell_side_angstrom": 10.17, "positions_angstrom": {"Al": [[2.41, 6.78, 9.0], [7.46, 8.17, 6.93], [1.17, 9.07, 8.56], [8.09, 3.45, 2.15], [3.05, 8.06, 2.9], [9.91, 3.74, 4.84], [6.6, 4.64, 6.27], [6.09, 0.54, 8.39], [5.77, 3.18, 8.83], [4.55, 8.4, 8.29], [2.25, 5.44, 1.71], [9.99, 1.17, 3.49], [8.98, 0.46, 7.28], [4.85, 3.68, 1.65], [9.42, 3.5, 7.62], [6.73, 10.15, 3.79], [1.65, 1.81, 5.7], [6.98, 6.32, 8.74], [2.14, 2.58, 2.7], [1.96, 4.5, 6.79], [10.12, 4.47, 0.61], [3.97, 5.14, 4.15]], "N": [[0.66, 3.34, 6.42], [6.63, 6.53, 0.43], [7.63, 6.77, 3.25], [6.43, 9.68, 1.98], [7.01, 1.95, 9.24], [1.28, 0.17, 9.85], [4.65, 9.82, 6.94], [6.22, 1.64, 4.49], [3.62, 0.42, 1.45], [0.68, 7.49, 9.48], [8.77, 2.73, 3.7], [8.5, 6.9, 7.84], [8.89, 7.99, 1.28], [3.52, 1.85, 5.43], [0.04, 9.3, 7.16], [2.13, 1.12, 7.43], [1.46, 6.23, 7.39], [1.62, 8.61, 1.8], [5.25, 4.17, 5.17], [8.07, 3.54, 6.2], [9.79, 4.77, 8.97], [9.65, 1.78, 8.48], [3.82, 3.32, 3.14], [6.3, 8.67, 5.05]], "O": [[1.41, 3.88, 1.74], [6.46, 3.33, 1.77], [8.62, 5.09, 1.57], [0.71, 0.22, 4.8], [6.04, 7.54, 7.8], [3.3, 4.11, 7.83], [4.91, 1.91, 7.9], [2.41, 5.25, 10.0], [7.28, 6.29, 5.55], [1.16, 1.13, 2.2], [3.88, 7.46, 6.21], [4.44, 8.02, 1.53], [6.3, 4.74, 8.09], [4.31, 5.39, 1.46], [2.72, 6.31, 3.12], [1.53, 7.94, 5.17], [8.64, 0.29, 0.41], [4.22, 6.87, 9.43], [0.63, 6.13, 1.42], [5.28, 9.55, 9.6], [4.99, 6.55, 3.87], [9.14, 2.83, 0.8], [2.66, 5.37, 5.39], [9.82, 5.47, 4.55], [9.17, 8.08, 5.06], [4.41, 3.41, 10.06], [1.09, 2.6, 4.12], [8.6, 10.17, 3.08], [8.54, 0.98, 5.66], [1.82, 2.78, 9.6], [7.47, 9.81, 7.68], [2.78, 8.42, 8.34], [3.78, 9.08, 4.15]], "Si": [[8.73, 6.59, 4.55], [4.98, 6.67, 0.7], [1.24, 1.48, 8.82], [2.0, 0.02, 1.21], [6.37, 7.12, 4.3], [2.36, 6.87, 6.04], [0.41, 7.69, 1.0], [8.54, 1.75, 9.85], [4.77, 2.65, 4.58], [3.77, 1.14, 6.95], [7.73, 2.28, 5.06], [4.95, 9.66, 1.11], [10.0, 6.38, 8.38], [8.11, 9.53, 1.6], [0.33, 8.98, 5.57], [4.59, 8.85, 5.53], [7.91, 6.59, 1.57], [2.98, 3.86, 9.36]]}}, "density": {"method": "The volume that VASP's r²SCAN+rVV10 gave after the learned potential's quench.", "known_error": "It was 4% from the measured density (root mean square) in 45 oxide glasses and dense films.", "g_per_cm3": 3.1}, "thermal_conductivity": {"method": "Calculated by the harmonic theory of Allen and Feldman, in r²SCAN+rVV10 without spin, by our plane-wave PAW DFT code. That relaxed the cell's atoms again at its volume, to 0.003 eV/Å, and found its force constants by perturbation theory, at 500 eV and Γ. They were interpolated to 4×4×4 wavevectors, with the long-ranged forces of the Born charges. A mode's diffusivity sums its couplings to the others by the heat flux, and we gave that sum's delta function a Gaussian's standard deviation of 1.7 meV, which is four spacings of the lower half of the modes. The modes have Bose–Einstein statistics, and the structure is frozen at every temperature. Anharmonicity, the long free paths of sound waves, any electrons' heat and a film's interfaces are left out.", "known_error": "It usually reads low, and it failed its check on films. For about 55 bulk oxide glasses at room temperature, it gave a median 0.8 of the measured value, and 0.65 to 1.1 for eight in ten. About a quarter of those were measured as diffusivities, which we multiplied by our own heat capacities. For 19 oxide and nitride films the median was 0.8 too, but that range was 0.5 to 1.6, and it predicted the changes between one laboratory's films no better than assuming none. In–Zn and In–Ga–Zn oxides read 0.45 to 0.75, and no oxide of Hf or Zr could be checked. Other temperatures are nearly unchecked, and the cold values can be much lower still, as Si₃N₄'s was at 100 K.", "cautions": ["Some of these results are doubtful; see the notes after them."], "at_300_k_w_per_m_k": 1.43, "along_x_y_and_z_at_300_k_w_per_m_k": [1.55, 1.42, 1.31], "by_temperature_w_per_m_k": {"100 K": 0.539, "150 K": 0.862, "200 K": 1.11, "250 K": 1.29, "300 K": 1.43, "400 K": 1.61, "500 K": 1.71, "600 K": 1.78}, "notes_on_the_results": {"cautions": ["In this cell, halving or doubling the Gaussian changes the value at 100 K by 15%."]}}, "dielectric_response": {"method": "Perturbation theory in r²SCAN+rVV10 by our DFT code, on a shifted 2×2×2 mesh, with the ions' part from the harmonic modes at Γ. One soft mode can dominate that part in a cell.", "known_error": "These weren't themselves checked against measurements. In 356 oxide cells both constants were a median 2% above those of a method in VASP, whose static constant erred by about 25% against measured oxides. That one was 1.6 to 1.8 times too high for five of nine films with much La or Zr, and only 0.4 to 0.6 of the four highest measured constants, those of Nb₂O₅, SrTa₂O₆, LaLuO₃ and a bismuth borate.", "electronic_dielectric_constant": 3.36, "static_dielectric_constant": 8.35, "mean_born_charges_e": {"Al": 2.83, "N": -2.29, "O": -1.97, "Si": 3.2}}, "run_times": ["r²SCAN+rVV10 relaxation, perturbation theory with a field and Allen–Feldman sums in our DFT code (97 atoms): 364 s on 16 vCPUs (AMD EPYC)."]}